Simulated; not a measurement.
{"formula": "RbCuZrSe3", "space_group": "Cmcm", "property": "an insulator's optical gap, which is its quasiparticle gap less the exciton's binding", "method": {"name": "G₀W₀ with the Wannier–Mott model, starting from the crystal as relaxed in r²SCAN+rVV10", "program": "dft", "as_run": ["Optical gap by G₀W₀, with the Wannier–Mott model in place of the Bethe–Salpeter equation, in the DFT code, from r²SCAN's states on its structure from r²SCAN+rVV10. Spin–orbit coupling, phonons and the ions' screening are left out."], "by_quantity": ["optical gap: G₀W₀ and the Wannier–Mott model, for the lowest exciton, which may be dark or indirect; with the binding by the Wannier–Mott model"], "in_general": "The lowest singlet exciton's binding energy is taken off G₀W₀'s gap from r²SCAN. Spin–orbit coupling, phonons and the ions' screening are left out. The result missed 45 measured optical gaps above 3 eV by 0.4 eV on average, against HSE06's 0.8. It averaged 0.3 eV too low above 5 eV. Those tests extrapolated the basis, where this calculation takes the DFT code's correction for it, and their errors needn't hold where compact d or f levels form a band edge. The DFT code calculates the quasiparticle levels and solves the equation. Our own scripts extrapolate both in k-points, apply the DFT code's correction for the incomplete basis, subtract the binding from the gap, and solve the Wannier–Mott model for an exciton that is too wide.", "caveats": ["No parameter was fitted to measurement, but r²SCAN is G₀W₀'s usual start here because it came nearest to measured gaps in tests, which may have included this crystal."]}, "notes": ["Optical gap by G₀W₀, with the Wannier–Mott model in place of the Bethe–Salpeter equation, in the DFT code, from r²SCAN's states on its structure from r²SCAN+rVV10. Spin–orbit coupling, phonons and the ions' screening are left out."], "caution": "Some of these results are doubtful; see the notes after them.", "values": {"optical_gap_by_G₀W₀_and_the_Wannier–Mott_model_in_eV": "1.09 (with the binding by the Wannier–Mott model)", "energy_of_the_lowest_direct_exciton_by_G₀W₀_and_the_Wannier–Mott_model_in_eV": 1.09, "excess_of_the_least_direct_gap_over_the_band_gap_by_G₀W₀_before_the_exciton_in_eV": 0, "binding_energy_of_the_exciton_that_the_optical_gap_counts_in_eV": "0.07 (by the Wannier–Mott model)", "band_gap_by_G₀W₀_before_the_exciton_in_eV": 1.16, "is_found_to_have_a_dark_or_weak_lowest_exciton_with_no_bright_line_within_0.4_eV_(counted_as_no_if_its_brightness_isn't_calculated)": false}, "structure": {"cell": {"a": 3.891, "b": 15.067, "c": 10.187}, "sites": [["Rb", "4c", 0, 0.2543, 0.25], ["Cu", "4c", 0, 0.5346, 0.25], ["Zr", "4a", 0, 0, 0], ["Se", "4c", 0, 0.9374, 0.25], ["Se", "8f", 0, 0.3791, 0.5518]], "relaxed_in": "r²SCAN+rVV10", "starting_structure": "a calculated one from the Alexandria database"}, "notes_on_the_results": {"notes": ["Band gap by G₀W₀: 1.16 eV, direct, at Γ. Other k-points, in another valley or along a flat band, lie so near an edge in energy that whether the gap is direct is too close to tell. Taken at face value, the valence band is 0.04 eV lower at a point near k = (0, 0.67, 0) than at Γ, and the conduction band is 0.01 eV higher at the zone-boundary point k = (0, 1, 0) than at Γ. Here k is in the reciprocal axes of the conventional cell.", "The bands' curvature at r²SCAN's least direct gap suggests, by its mean over directions, an exciton with a radius of 15 Å, too wide for the equation's k-meshes, so the equation wasn't tried. The Wannier–Mott model stands in, with r²SCAN's masses and an electronic permittivity of 8.69 by perturbation theory. It gives a binding energy of 0.07 eV. The model is solved variationally, with a hydrogen-like orbit that has its own radius along each axis, since a mean over directions would bind this exciton too weakly. The exciton's brightness isn't calculated.", "Optical gap: 1.09 eV, with a numerical error of about 0.25 eV. That error's share from the basis isn't measured for this crystal, but is taken as 40% of G₀W₀'s correction for it, and at least 0.25 eV.", "The compact d levels of Cu converge very slowly with the basis in GW, so where they form a band edge, the gap rests on the DFT code's correction for that basis, and may be off by a few tenths of an eV."], "on_the_method": {"caveats": ["The bands' curvature at r²SCAN's least direct gap suggests, by its mean over directions, an exciton with a radius of 15 Å, too wide for the equation's k-meshes, so the equation wasn't tried. The Wannier–Mott model stands in, with r²SCAN's masses and an electronic permittivity of 8.69 by perturbation theory. It gives a binding energy of 0.07 eV.", "The compact d levels of Cu converge very slowly with the basis in GW, so where they form a band edge, the gap rests on the DFT code's correction for that basis, and may be off by a few tenths of an eV."], "uncertainty_of_the_calculation": {"optical gap": "0.25 eV"}}}, "run_times": {"this_calculation": ["G₀W₀@r²SCAN quasiparticle energies with their ground state, 2 runs (12 atoms, 766 bands, 100 eV screening cutoff): 19 s (24 k-points) and 33 s (48 k-points) on 16 vCPUs (AMD EPYC).", "G₀W₀@r²SCAN quasiparticle energies without the basis correction, with their ground state (12 atoms, 48 k-points, 766 bands, 100 eV screening cutoff): 69 s on 16 vCPUs (Intel Xeon).", "G₀W₀@r²SCAN quasiparticle energies with the basis correction, with their ground state (12 atoms, 48 k-points, 482 bands, 100 eV screening cutoff): 62 s on 16 vCPUs (Intel Xeon).", "r²SCAN+rVV10 single point with band energies (12 atoms, 80 k-points, bands at 11 k-points): 19 s on 4 vCPUs (Intel Xeon).", "r²SCAN single point, 2 runs (12 atoms): 22 s (48 k-points) and 30 s (144 k-points) on 4 vCPUs (Intel Xeon).", "r²SCAN single point with band energies, 2 runs (12 atoms): 9 s (144 k-points, bands at 53 k-points) and 20 s (80 k-points, bands at 99 k-points) on 16 vCPUs (AMD EPYC).", "r²SCAN single point with band energies (12 atoms, 80 k-points, bands at 8 k-points): 15 s on 4 vCPUs (Intel Xeon).", "r²SCAN DFPT permittivity and Born charges with their ground state (12 atoms, 288 k-points, 1,760-point k-mesh for the field's response in a reduced basis): 26 min on 32 vCPUs (Intel Xeon).", "Together these used 15 vCPU-hours."]}}